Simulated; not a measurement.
{"formula": "Sc6SiSe3S2", "space_group": "C2/m", "property": "relaxed structure and formation energy", "method": {"name": "r²SCAN", "program": "dft", "known_error": "On compounds other than oxides and halides in our tests, it missed measured formation enthalpies by 0.06 eV per atom and volumes by 1.6% on average. Its competing phases and elements may have used any of our builds. Put on one zero, their energies agreed within 0.13 meV per atom in nine of ten, but about one magnetic run in fifty ended in another state."}, "notes": ["A learned potential took the relaxation's first steps, and DFT finished it. No distortion of lower symmetry was looked for, except any that an order of spins or orbitals brings, so the crystal may be unstable against one.", "The hull is built from a list of measured and predicted phases of these elements, in the same method. Most of those were relaxed by a learned potential and then loosely by DFT, which in a few left the potential's cell as it was.", "In our tests the cohesive energies of 22 transition metals missed by 0.4 eV per atom on average, and a compound carries its elements' errors in proportion.", "The states at the Fermi level are averaged over about 0.1 eV.", "A label such as Sc1 counts that element's sites, in the structure's order.", "The formation energy is relative to hcp Sc (ferromagnetic in r²SCAN, unlike the real metal; the moments lower that metal by about 40 meV per Sc atom), diamond Si, trigonal Se and orthorhombic S₈.", "Our list of phases has no other structure of this formula, so none was compared."], "values": {"formation_energy_eV_per_atom": -1.791, "energy_above_hull_meV_per_atom": 12, "cohesive_energy_eV_per_atom": 5.32, "band_gap_eV": 0.0, "states_at_fermi_level_per_eV_per_atom": 0.44, "unenhanced_sommerfeld_coefficient_mJ_per_K2_per_mol_of_atoms": 1.03, "density_g_per_cm3": 4.24, "volume_Å3_per_atom": 19.56, "magnetic_order": "none", "dimensions_of_bonding": 3, "is_polar": false, "nearest_neighbours_Å": {"Sc–Si": 2.59, "Sc–S": 2.62, "Sc–Se": 2.76}, "neighbours": {"Sc1": "1 Si at 2.59 Å, 2 S at 2.62 Å, 3 Se (2 at 2.78 and 1 at 2.80 Å) and 3 Sc (2 at 3.59 and 1 at 3.63 Å)", "Sc2": "1 Si at 2.59 Å, 2 S at 2.63 Å, 3 Se (1 at 2.76, 1 at 2.77 and 1 at 2.79 Å) and 9 Sc at 3.59 to 3.82 Å", "Si": "6 Sc at 2.59 Å [octahedron]", "Se1": "6 Sc (4 at 2.77 and 2 at 2.80 Å)", "Se2": "6 Sc (2 at 2.76, 2 at 2.78 and 2 at 2.79 Å)", "S": "6 Sc (2 at 2.62 and 4 at 2.63 Å)"}, "lowest_mixture_of_other_formulas": [{"formula": "Sc2SeS", "space_group": "P6_3/mmc", "share_of_atoms": 0.667, "formation_energy_eV_per_atom": -2.017, "structure_is_by_analogy": true}, {"formula": "Sc3SiSe2", "space_group": "C2/c", "share_of_atoms": 0.25, "formation_energy_eV_per_atom": -1.545, "structure_is_from": "Alexandria"}, {"formula": "ScSi", "space_group": "Cmcm", "share_of_atoms": 0.083, "formation_energy_eV_per_atom": -0.87, "structure_is_from": "the Materials Project"}], "energy_above_that_mixture_meV_per_atom": 12}, "structure": {"cell": {"a": 6.566, "b": 11.374, "c": 6.654, "beta": 109.15}, "sites": [["Sc", "4i", 0.2536, 0, 0.7728], ["Sc", "8j", 0.2403, 0.1644, 0.2281], ["Si", "2a", 0, 0, 0], ["Se", "2d", 0, 0.5, 0.5], ["Se", "4h", 0, 0.1678, 0.5], ["S", "4g", 0, 0.3334, 0]], "relaxed_in": "r²SCAN", "before_relaxation": {"source": "a calculated one from the Alexandria database", "space_group": "C2/m", "cell": {"a": 6.573, "b": 11.377, "c": 6.682, "beta": 109.12}, "sites": [["Sc", "4i", 0.2553, 0, 0.7737], ["Sc", "8j", 0.241, 0.1655, 0.2276], ["Si", "2a", 0, 0, 0], ["Se", "2d", 0, 0.5, 0.5], ["Se", "4h", 0, 0.1671, 0.5], ["S", "4g", 0, 0.3334, 0]]}}, "notes_on_the_results": {"notes": ["Through its 3 Se and 2 S, each Sc shares edges with 8 Sc, and corners with 9 Sc (Sc–S/Se–Sc 85 to 180°). That count leaves out Si.", "The relaxed crystal is itself among the listed phases, one from Alexandria.", "No lower state came from starting with parallel spins."]}, "run_times": {"relaxation_and_ground_state": ["The learned potential PET-MAD, first guess at the structure, which DFT may not use (12 atoms): 12 s on 4 vCPUs (AMD EPYC).", "r²SCAN single point, 2 runs (12 atoms): 23 s (36 k-points, spin-polarised) and 24 s (135 k-points, light settings) on 4 vCPUs (Intel Xeon).", "r²SCAN single point, 3 runs (12 atoms): from 7 s (135 k-points, spin-polarised, light settings) to 11 s (448 k-points) on 16 vCPUs, summing to 27 s.", "r²SCAN relaxation (12 atoms, 192 k-points, 5 steps): 13 s on 16 vCPUs (AMD EPYC).", "r²SCAN single point with band energies (12 atoms, 192 k-points, bands at 282 k-points): 18 s on 16 vCPUs (AMD EPYC).", "Together these used 19 vCPU-minutes."]}}